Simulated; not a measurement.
{"formula": "Cu3P4S3Br3", "space_group": "Pnma", "property": "point defect", "of": {"defect": "O on Br's site", "site": ["Br", "8d", 0.1959, 0.0488, 0.836]}, "method": {"name": "r²SCAN supercell at one k-point, searched from several starting structures in PBEsol, corrected for its size, and set against HSE06's band edges", "program": "VASP 6.6.1, with our DFT code for the band edges and the permittivity, and pydefect 0.10.1 for the correction", "known_error": "Twenty-four acceptors' levels were 0.26 eV from measured ones on average, and mostly too deep; formation energies were 0.5 eV off for Schottky and Frenkel pairs, nearly all in halides, and a like calculation of neutral oxygen vacancies was 0.8 eV off."}, "notes": ["The remaining notes are on the crystal's structure and ground state.", "r²SCAN binds monovalent Cu in halides too weakly against divalent Cu and the metal, by 0.3 to 0.5 eV for each Cu atom in our tests against measurement. So it makes the real CuCl, CuBr and CuI unstable, and halides with less Cu too stable.", "r²SCAN puts Cu's and Ag's filled d levels too high, so such a compound's gap is typically 0.6 to 1.1 eV too narrow, and can close."], "caution": "Some of these results are doubtful; see the notes after them.", "structure": {"cell": {"a": 18.899, "b": 9.852, "c": 6.611}, "sites": [["Cu", "4c", 0.1335, 0.25, -0.0224], ["Cu", "8d", 0.1843, 0.0172, 0.4688], ["P", "4c", 0.0232, 0.25, 0.8982], ["P", "4c", 0.3508, 0.25, 0.5622], ["P", "8d", 0.1147, 0.6345, 0.3373], ["S", "4c", 0.4415, 0.25, 0.3818], ["S", "8d", 0.0086, 0.5856, 0.2837], ["Br", "4c", 0.1566, 0.25, 0.3414], ["Br", "8d", 0.1959, 0.0488, 0.836]], "relaxed_in": "r²SCAN", "starting_structure": "a calculated one from the Materials Project"}, "values": {"host_band_gap_eV": 2.71, "stable_charges": [1, 0, -1], "transition_levels": [{"charges": "+1/0", "above_valence_band_eV": 0.34, "below_conduction_band_eV": 2.37}, {"charges": "0/-1", "above_valence_band_eV": 1.27, "below_conduction_band_eV": 1.44}], "formation_energy_with_fermi_level_at_valence_band_top_eV": {"+1": 2.64, "0": 2.98, "-1": 4.25}, "formation_energy_with_fermi_level_in_mid_gap_eV": 2.9, "growth_for_these_energies": {"chemical_potentials_from_elements_at_0_K_eV": {"O": -2.92, "Br": -0.54}, "in_equilibrium_with": ["the phases into which the crystal would decompose, in its place", "solid Cu₃Br₄ from OQMD", "solid Cu₂P₇ from the Materials Project", "solid Cu₃PS₄ from the Materials Project", "solid Cu₇P₁₂S₉Br₇ from OQMD", "solid P₂O₅ from the Materials Project"]}, "unpaired_electrons": {"+1": 0, "0": 1, "-1": 0}, "capture_of_a_carrier": {"charge_before": 0, "captures": "electron", "zero_phonon_line_eV": 1.44, "relaxation_energy_eV": 0.3, "mean_phonon_energy_meV": 25, "huang_rhys_factor": null, "classical_barrier_to_nonradiative_capture_eV": 1.07, "emission_peak_if_radiative_eV": 1.14, "emission_width_at_300_K_eV": 0.3}}, "ground_state": {"method": "r²SCAN", "program": "our DFT code", "energy_above_hull_meV_per_atom": 14, "magnetic_order": "none"}, "notes_on_the_results": {"notes": ["Charges from +1 to −1 were calculated, in a supercell of 104 atoms whose images lie 11.9 Å apart. There, at one mean-value k-point, away from Γ, VASP relaxed ten defect structures with PBEsol, and then, with r²SCAN, the best at each charge that the defect held. A relaxation stops, often at its first step in the second functional, once it is predicted to gain under 4 meV more in the first or 8 meV in the second, and that gain is counted. One that runs out of steps may have up to 50 meV left. The size correction (after Kumagai and Oba) uses a static permittivity of 5.8 to 7.4 by axis. Of two sites it is on the one that is lowest at a charge of −1, by 0.06 eV in PBEsol. Its other charges were started only there, and on another site its levels may differ.", "Aligned by the mean electrostatic potential, HSE06's valence-band top lies 0.71 eV below r²SCAN's, and its conduction-band bottom 0.26 eV above r²SCAN's, whose gap is 1.73 eV with the supercell's settings. Unless it is said below, a deep level stays put while those edges move, so its depth changes by that edge's shift.", "At a charge of −1, it has 3 Cu at 1.83 to 1.88 Å, where Br had 3 Cu at 2.46 to 2.51 Å, and 2 Cu atoms have moved 0.8 to 0.9 Å towards the defect's site. At a charge of 0, with one unpaired electron and 83% of the atoms' spin on one O and three Cu, it has 3 Cu at 1.87 Å, where Br had 3 Cu at 2.46 to 2.51 Å, and lies 0.3 Å off the site, and 2 Cu atoms have moved 0.7 to 0.8 Å towards the defect's site. At a charge of +1, it has 3 Cu at 1.86 Å, where Br had 3 Cu at 2.46 to 2.51 Å, and lies 0.3 Å off the site, and 2 Cu atoms have moved 0.7 to 0.8 Å towards the defect's site.", "By these energies the crystal can't form from Br₂ at 1000 K and 1 bar (−1.08 eV for Br), so, of the growths that its competing phases allow, the one that needs the least of that gas is taken, whether or not it is the best. These energies put the crystal 14 meV per atom above its competing phases of other formulas, which is within the functional's error, so it is taken as level with them, which narrows the chemical potentials' range or fixes them.", "At a charge of 0 the defect can capture an electron from the conduction-band bottom, which frees 1.44 eV. The atoms then move, by 7.3 amu^½ Å in mass-weighted distance, and give 0.30 eV to phonons, so the emission peaks at 1.14 eV. Of that relaxation, 0.05 eV is the correction for the cell's size, mostly for the ions' polarisation beyond it. The motion and its forces are only those within the cell. By the forces that set off that motion, the phonons' mean energy is 25 meV, and so the Huang–Rhys factor is 12. That makes the band 0.20 eV wide at half its height in the cold, and 0.30 eV at 300 K. The two states' parabolas cross 1.1 eV up, which is the classical barrier to capture without light. Any error in HSE06's gap passes into these energies. Stiff modes rule the phonons' mean energy, and far softer ones the atoms' motion, so that Huang–Rhys factor can't be trusted. The electron is taken from its band's edge, though by this method it first traps itself in this crystal, by 0.34 eV, which would lower the zero-phonon line by as much. In our tests in GaN, this method's emission peaks were 0.15 to 0.9 eV too low.", "The level (+1/0) lies inside r²SCAN's own valence band, and would leave the gap if it moved with that edge to HSE06's. Only the nearest neighbours are listed, so longer bonds may be left out. HSE06 often makes so wide a gap too narrow, by a few tenths of an eV or, in the widest, by over 2 eV, so levels may lie further from one edge or both than is given, and one just inside the true gap may be missed. The edges' error also passes into the formation energies of charged states, and of those with a shallow or localised carrier."]}, "run_times": {"this_property": ["Our DFT code, r²SCAN single point (52 atoms, 8 k-points): 27 s on 4 vCPUs (AMD EPYC).", "Our DFT code, HSE06 single point with band energies (52 atoms, 4 k-points, bands at 1 k-point): 3.5 min on 32 vCPUs (AMD EPYC).", "Our DFT code, r²SCAN single point with band energies (52 atoms, 30 k-points, bands at 4 k-points): 26 s on 16 vCPUs (AMD EPYC).", "Our DFT code, r²SCAN DFPT Γ-point phonons, permittivity and Born charges with their ground state (52 atoms, 12 k-points, further k-points of its own for the field's response): 5.8 min on 16 vCPUs (AMD EPYC).", "pydefect, finite-size charge corrections, 11 runs: 2 s each on 4 vCPUs, summing to 22 s.", "Its runs, timed or not, include those on the perfect crystal, and any on an element, but not those behind its hull of competing phases."]}}